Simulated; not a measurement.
{"formula": "Mg2WIr5B2", "space_group": "P4/mbm", "property": "Mössbauer parameters", "of": {"nucleus": "193Ir"}, "method": {"name": "r²SCAN", "program": "dft", "known_error": "These runs use's own PAW data, which differ from the ground state's."}, "notes": ["Spin–orbit coupling is left out, which can move the gradients at and beside W and Ir. In our tests it moved some heavy elements' by next to nothing, and Bi's in Bi₂Se₃ by over half."], "structure": {"cell": {"a": 9.613, "c": 2.899}, "sites": [["Mg", "4g", 0.1778, 0.6778, 0], ["W", "2a", 0, 0, 0], ["Ir", "2c", 0, 0.5, 0.5], ["Ir", "8j", 0.0715, 0.2209, 0.5], ["B", "4g", 0.379, 0.879, 0]], "relaxed_in": "r²SCAN", "starting_structure": "a calculated one from the Alexandria database"}, "values": {"sites": {"Ir1": {"isomer_shift_mm_per_s": -0.17, "quadrupole_splitting_mm_per_s": -1.29, "Vzz_1e21_V_per_m2": -8.28, "asymmetry": 0.26, "Vzz_axis": "at right angles to c"}, "Ir2": {"isomer_shift_mm_per_s": 0.11, "quadrupole_splitting_mm_per_s": 2.18, "Vzz_1e21_V_per_m2": 14.1, "asymmetry": 0.1, "Vzz_axis": "at right angles to c"}}, "mean_isomer_shift_mm_per_s": 0.05}, "ground_state": {"method": "r²SCAN", "program": "dft", "energy_above_hull_meV_per_atom": 26, "magnetic_order": "none"}, "notes_on_the_results": {"notes": ["The parameters are for atoms at rest. Velocities are for the γ ray of 73 keV. The splitting has the sign of eQVzz, for the ground level's tabulated quadrupole moment Q of +751 mb (Stone, IAEA, INDC(NDS)-0833, 2021). A site's number counts its element's sites in the structure's order.", "By Löwdin's projections in the DFT code, Ir1's d orbitals hold 8.01 electrons, and dxy + dx²−y² − (dxz + dyz)/2 − dz² is +0.34, with z along the axis of Vzz; Ir2's d orbitals hold 8.03 electrons, and dxy + dx²−y² − (dxz + dyz)/2 − dz² is −0.38, with z along the axis of Vzz. These counts move charge from anions to cations, so they compare only between sites with like neighbours, and to about 0.03 electron. A positive imbalance makes Vzz more positive, but uneven p orbitals, which aren't counted, often outweigh it.", "The isomer shift is against Ir metal, from the density at the nucleus by a straight line that is fitted to the measured shifts of 7 sites. So few sites make the known error itself unsure, and five of them are complex ions, which we calculated in salts of our own choice."]}, "run_times": {"this_property": ["r²SCAN single point with electric field gradients (20 atoms, 700 k-points): 2.7 min on 4 vCPUs (Intel Xeon).", "r²SCAN single point with electric field gradients on a coarser k-mesh as a check (20 atoms, 324 k-points): 61 s on 4 vCPUs (Intel Xeon).", "r²SCAN single point (20 atoms, 324 k-points): 25 s on 16 vCPUs (Intel Xeon).", "Together these used 21 vCPU-minutes."]}}